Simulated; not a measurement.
{"formula": "Ba8RhPt2", "space_group": "C2/m", "property": "Bader charges", "method": {"name": "r²SCAN+rVV10, with Bader's analysis of the density", "program": "our DFT code", "known_error": "In our tests on over 100 crystals, our DFT code's and VASP's mean charges of an element differed by 0.01 e in the median, and by about 0.3 e at most, in perchlorates, where our DFT code's match a calculation with all the electrons."}, "notes": ["Sites are numbered by element in the order of the structure's list, and are given only where an element's atoms differ by 0.05 e or more.", "A Bader charge is not an oxidation state: in a salt it's usually smaller, and in an alloy it also counts how the atoms share the space.", "Our own script averages the atoms' charges, and gives any maximum of the density on a bond between two like atoms of a non-metal or metalloid to those atoms.", "Electrons between the atoms, as in an electride, count as an atom's unless the density has a maximum there.", "The values leave out spin–orbit coupling."], "structure": {"cell": {"a": 15.22, "b": 8.064, "c": 8.337, "beta": 90.77}, "sites": [["Ba", "4i", 0.1913, 0, 0.1229], ["Ba", "4i", 0.2875, 0, 0.6037], ["Ba", "8j", 0.0344, 0.2363, 0.7391], ["Rh", "2a", 0, 0, 0], ["Pt", "4i", 0.1077, 0, 0.4568]], "relaxed_in": "r²SCAN+rVV10", "starting_structure": "a calculated one from the Alexandria database"}, "values": {"mean_charges_e": {"Ba": 0.68, "Rh": -1.8, "Pt": -1.81}, "charges_of_unlike_sites_e": {"Ba1": 0.59, "Ba2": 0.56, "Ba3": 0.78}, "mean_basin_volumes_Å3": {"Ba": 48.1, "Rh": 40.4, "Pt": 43.3}}, "ground_state": {"method": "r²SCAN+rVV10", "program": "our DFT code", "energy_above_hull_meV_per_atom": 91, "magnetic_order": "none"}, "run_times": {"this_property": ["Our DFT code, r²SCAN+rVV10 single point with Bader charges (11 atoms, 180 k-points): 71 s on 16 vCPUs (Intel Xeon)."]}}